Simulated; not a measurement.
{"material": "amorphous Zr₀.₉Ti₀.₁O₂ on Si", "family": "amorphous insulators on silicon, germanium and other cubic channels", "design": {"channel": "Si", "host": "Zr", "guest": "Ti", "share": 0.1, "nitrogen": 0}, "what": "one cell of amorphous Zr₀.₉Ti₀.₁O₂", "formula": "Ti3Zr30O66", "method": "Quenched from the melt with the learned potential PET-MAD, which also gave the vibrations, and relaxed with its cell in r²SCAN (our DFT code). The gap with vibrations is from one snapshot, so its difference from the gap at rest is noisy. A gap is at Γ. It passes over one filled level for every 20 anions, and up to as many empty ones that are spread over fewer than ten atoms. The optical permittivity is from r²SCAN in VASP.", "check_against_measurements": {"summary": "This method failed its check, against internal photoemission from one group on 12 channels and photoemission from seven groups on silicon. Between channels, a change in the insulator's conduction edge over the channel's valence edge was 0.68 eV off (root mean square), where 0.5 was allowed and predicting no change gives 0.70. A change of insulator was 0.69 eV off for electrons, against 0.64, and 0.87 for holes, against 0.92. Without silica, both were about twice as far off as predicting no change. Against internal photoemission, the conduction edges of insulators other than silica lay 0.5 eV too low on silicon, on average, and 0.5 eV too high on germanium. Barriers for holes were 0.7 eV too high on average, and Al₂O₃'s and HfO₂'s on silicon 0.9 to 2.3 eV too high. Nine of the alloy channels weren't compared, SiGe among them. The channel's gap, which the barrier for electrons subtracts, is unchecked, as are the density, the permittivity and the bonds.", "properties": {}}, "caveats": ["By our own rule, a cell is partly crystallised if its cations' strongest Bragg peak is over half a perfect crystal's. Glassy ones have 0.15 to 0.4 of it, and some lie between.", "The hybrid's gaps of these glasses can miss those of real films by about 2 eV either way. Silica's is 9.9 eV against a measured 8.9 (Afanas'ev and Stesmans, 2000)."], "quench_ps": 14.4, "partly_crystallised": false, "density_g_cm3": 5.126, "optical_permittivity_zz": 4.632, "gap_ev": {"r2scan": 3.912, "hse06": 5.16, "dielectric_dependent_pbe0": 5.593, "dielectric_dependent_pbe0_with_vibrations": 5.614}, "cations": {"Ti": {"anions_around": 6.0, "median_bond_angstrom": 1.964}, "Zr": {"anions_around": 6.567, "median_bond_angstrom": 2.127}}, "largest_force_left_ev_angstrom": 0.046, "structure_from_learned_potential": {"lattice_angstrom": [[10.852, 0.0, 0.0], [0.0, 10.852, 0.0], [0.0, 0.0, 10.852]], "sites_fractional": [["O", 0.0342, 0.0708, 0.9785], ["Zr", 0.0833, 0.5528, 0.8374], ["O", 0.905, 0.779, 0.4657], ["O", 0.8603, 0.379, 0.8064], ["Zr", 0.7821, 0.5458, 0.8793], ["Zr", 0.7264, 0.4081, 0.5668], ["O", 0.6457, 0.4496, 0.763], ["Zr", 0.0361, 0.8935, 0.3876], ["O", 0.691, 0.8114, 0.5761], ["O", 0.1884, 0.2798, 0.4732], ["Zr", 0.2159, 0.0308, 0.9745], ["O", 0.46, 0.854, 0.8337], ["O", 0.6958, 0.8898, 0.941], ["O", 0.3668, 0.1383, 0.9549], ["O", 0.5167, 0.0934, 0.2016], ["Zr", 0.3694, 0.8275, 0.4729], ["Zr", 0.4375, 0.2508, 0.0994], ["Zr", 0.5505, 0.7103, 0.2428], ["O", 0.6058, 0.535, 0.2813], ["Zr", 0.1798, 0.1583, 0.3404], ["O", 0.048, 0.0391, 0.2585], ["O", 0.3744, 0.7011, 0.3205], ["O", 0.1621, 0.4205, 0.9637], ["Ti", 0.0462, 0.426, 0.1058], ["O", 0.3298, 0.9852, 0.3611], ["O", 0.4618, 0.6414, 0.087], ["O", 0.6563, 0.689, 0.7853], ["O", 0.132, 0.0332, 0.4813], ["O", 0.3682, 0.4061, 0.1892], ["O", 0.1904, 0.9226, 0.8311], ["O", 0.7493, 0.7572, 0.254], ["O", 0.8317, 0.1363, 0.8377], ["Zr", 0.7349, 0.4158, 0.1864], ["O", 0.7177, 0.6449, 0.0313], ["O", 0.2763, 0.9114, 0.1009], ["O", 0.964, 0.2971, 0.0156], ["O", 0.5028, 0.244, 0.4454], ["O", 0.5262, 0.8663, 0.1181], ["O", 0.9454, 0.8024, 0.0088], ["Zr", 0.1879, 0.4418, 0.5644], ["Zr", 0.1802, 0.0445, 0.6632], ["Zr", 0.8828, 0.9384, 0.9139], ["Ti", 0.5717, 0.8655, 0.696], ["O", 0.0002, 0.1295, 0.6733], ["O", 0.6679, 0.0642, 0.4872], ["O", 0.3376, 0.1434, 0.6511], ["Zr", 0.8477, 0.7256, 0.6311], ["O", 0.2936, 0.1415, 0.1827], ["Zr", 0.1843, 0.6252, 0.3327], ["Zr", 0.9967, 0.2472, 0.8286], ["O", 0.7222, 0.2339, 0.6438], ["O", 0.647, 0.0128, 0.7205], ["O", 0.6086, 0.1754, 0.9971], ["O", 0.548, 0.8416, 0.3776], ["O", 0.7379, 0.3418, 0.397], ["O", 0.3528, 0.4217, 0.6893], ["O", 0.9033, 0.4974, 0.2046], ["Zr", 0.8238, 0.0643, 0.6339], ["Zr", 0.6915, 0.2683, 0.8525], ["O", 0.0784, 0.2851, 0.2217], ["O", 0.4752, 0.9491, 0.5857], ["O", 0.7976, 0.2367, 0.2036], ["Ti", 0.385, 0.9784, 0.2067], ["O", 0.41, 0.3775, 0.9538], ["O", 0.0831, 0.5384, 0.4529], ["O", 0.4252, 0.6171, 0.8601], ["O", 0.1869, 0.6223, 0.6909], ["Zr", 0.8957, 0.6875, 0.1412], ["Zr", 0.7361, 0.8846, 0.4007], ["O", 0.179, 0.1741, 0.8217], ["O", 0.0908, 0.392, 0.7257], ["O", 0.5726, 0.3126, 0.2224], ["O", 0.2573, 0.876, 0.626], ["O", 0.1676, 0.5446, 0.1623], ["Zr", 0.527, 0.1322, 0.6051], ["O", 0.0307, 0.7473, 0.2545], ["Zr", 0.9527, 0.1554, 0.1397], ["O", 0.713, 0.4012, 0.0005], ["Zr", 0.5605, 0.7407, 0.9519], ["O", 0.7216, 0.0102, 0.2629], ["O", 0.5601, 0.4841, 0.5291], ["O", 0.8859, 0.0006, 0.4674], ["O", 0.318, 0.4987, 0.4309], ["O", 0.8834, 0.9022, 0.7254], ["Zr", 0.343, 0.2693, 0.8078], ["Zr", 0.6511, 0.0127, 0.0806], ["Zr", 0.2906, 0.7581, 0.7745], ["Zr", 0.4943, 0.5457, 0.6991], ["O", 0.437, 0.7137, 0.6267], ["Zr", 0.6584, 0.1757, 0.333], ["O", 0.1846, 0.7869, 0.4293], ["O", 0.9567, 0.5481, 0.9937], ["O", 0.9221, 0.6433, 0.7858], ["O", 0.8317, 0.0317, 0.068], ["O", 0.8256, 0.5533, 0.5776], ["Zr", 0.4726, 0.4197, 0.3621], ["O", 0.5218, 0.2327, 0.7661], ["Zr", 0.3197, 0.5294, 0.0305], ["O", 0.2082, 0.6612, 0.9277]]}, "structure_after_r2scan": {"lattice_angstrom": [[10.879, 0.29, -0.139], [0.29, 10.802, 0.038], [-0.139, 0.038, 10.86]], "sites_fractional": [["O", 0.0395, 0.0471, 0.9864], ["Zr", 0.0884, 0.5551, 0.8389], ["O", 0.9022, 0.7846, 0.4689], ["O", 0.8477, 0.377, 0.777], ["Zr", 0.7835, 0.544, 0.8743], ["Zr", 0.7327, 0.4064, 0.5818], ["O", 0.6352, 0.451, 0.765], ["Zr", 0.0318, 0.8977, 0.3882], ["O", 0.681, 0.8065, 0.5666], ["O", 0.1683, 0.2785, 0.4786], ["Zr", 0.2215, 0.0247, 0.9766], ["O", 0.4604, 0.8546, 0.8282], ["O", 0.7003, 0.89, 0.9415], ["O", 0.3599, 0.1449, 0.9661], ["O", 0.5268, 0.096, 0.2062], ["Zr", 0.3704, 0.8263, 0.4732], ["Zr", 0.4401, 0.254, 0.1056], ["Zr", 0.5497, 0.7124, 0.2392], ["O", 0.6156, 0.5361, 0.2798], ["Zr", 0.1785, 0.1566, 0.3452], ["O", 0.0499, 0.0418, 0.2594], ["O", 0.3928, 0.6775, 0.3368], ["O", 0.1776, 0.4197, 0.9636], ["Ti", 0.0559, 0.4226, 0.1002], ["O", 0.3219, 0.9996, 0.3744], ["O", 0.4623, 0.6497, 0.0844], ["O", 0.6698, 0.6948, 0.7886], ["O", 0.1232, 0.0334, 0.4839], ["O", 0.3748, 0.4199, 0.1868], ["O", 0.1983, 0.92, 0.8317], ["O", 0.7447, 0.7565, 0.2576], ["O", 0.8304, 0.1351, 0.8382], ["Zr", 0.7359, 0.4207, 0.1733], ["O", 0.7177, 0.6321, 0.0358], ["O", 0.2947, 0.9236, 0.1177], ["O", 0.9788, 0.2896, 0.002], ["O", 0.5025, 0.252, 0.4436], ["O", 0.5392, 0.8646, 0.1091], ["O", 0.9387, 0.7866, 0.008], ["Zr", 0.1794, 0.4399, 0.5625], ["Zr", 0.1794, 0.0458, 0.6622], ["Zr", 0.885, 0.9331, 0.9163], ["Ti", 0.5724, 0.8661, 0.6954], ["O", 0.9934, 0.1272, 0.6706], ["O", 0.6599, 0.0605, 0.4869], ["O", 0.3295, 0.1471, 0.6545], ["Zr", 0.8438, 0.7223, 0.6293], ["O", 0.306, 0.157, 0.2025], ["Zr", 0.1905, 0.6211, 0.3322], ["Zr", 0.9898, 0.2486, 0.8165], ["O", 0.7033, 0.2271, 0.6492], ["O", 0.6433, 0.01, 0.7201], ["O", 0.6053, 0.1763, 0.9997], ["O", 0.527, 0.8674, 0.3522], ["O", 0.752, 0.3256, 0.4205], ["O", 0.3417, 0.4173, 0.6885], ["O", 0.9032, 0.4944, 0.1992], ["Zr", 0.8182, 0.0621, 0.6353], ["Zr", 0.6801, 0.2638, 0.8505], ["O", 0.08, 0.2849, 0.2144], ["O", 0.4705, 0.9503, 0.5841], ["O", 0.8058, 0.2435, 0.2047], ["Ti", 0.399, 0.99, 0.2294], ["O", 0.4172, 0.3785, 0.954], ["O", 0.0815, 0.5509, 0.4489], ["O", 0.4301, 0.6185, 0.8564], ["O", 0.1834, 0.6247, 0.6916], ["Zr", 0.8921, 0.6836, 0.1489], ["Zr", 0.7328, 0.8878, 0.4005], ["O", 0.1723, 0.1689, 0.8258], ["O", 0.0904, 0.3929, 0.7289], ["O", 0.5808, 0.3182, 0.2259], ["O", 0.2542, 0.8748, 0.6221], ["O", 0.1618, 0.5469, 0.16], ["Zr", 0.5185, 0.1366, 0.6018], ["O", 0.0226, 0.7521, 0.2577], ["Zr", 0.9556, 0.1544, 0.1316], ["O", 0.7225, 0.3943, 0.9898], ["Zr", 0.5657, 0.7451, 0.9511], ["O", 0.7347, 0.0134, 0.2633], ["O", 0.5627, 0.4845, 0.5299], ["O", 0.8794, 0.0053, 0.4672], ["O", 0.3105, 0.4852, 0.4334], ["O", 0.88, 0.8985, 0.7261], ["Zr", 0.3306, 0.2693, 0.8157], ["Zr", 0.6554, 0.0115, 0.0824], ["Zr", 0.2909, 0.7556, 0.7717], ["Zr", 0.4784, 0.5338, 0.6933], ["O", 0.4326, 0.7085, 0.6235], ["Zr", 0.6723, 0.182, 0.3385], ["O", 0.1933, 0.7902, 0.415], ["O", 0.958, 0.535, 0.9856], ["O", 0.922, 0.6359, 0.7823], ["O", 0.8334, 0.0341, 0.0655], ["O", 0.823, 0.5543, 0.5709], ["Zr", 0.4777, 0.4315, 0.3618], ["O", 0.5097, 0.2311, 0.7686], ["Zr", 0.3279, 0.5338, 0.028], ["O", 0.2099, 0.6648, 0.9273]]}, "run_times": ["r²SCAN and HSE06 on the channel's crystal in our DFT code (8 atoms): 26 s on 16 vCPUs (Intel Xeon).", "melt, quench and vibrations of the glass with PET-MAD, 6 runs (99 atoms): 1,673 to 2,534 s each on 4 vCPUs (AMD EPYC, Intel Xeon).", "r²SCAN relaxation of the glass in our DFT code, 6 runs (99 atoms): 88 to 442 s each on 16 vCPUs (AMD EPYC, Intel Xeon).", "levels of the glass in our DFT code, once with HSE06 and twice with dielectric-dependent PBE0, 6 runs (99 atoms): 208 to 513 s each on 16 vCPUs (AMD EPYC, Intel Xeon).", "melt and quench of the insulator on the channel with PET-MAD, 10 runs (215 atoms): 408 to 1,411 s each on 16 vCPUs (AMD EPYC, Intel Xeon).", "r²SCAN relaxation of the stack in our DFT code, 10 runs (215 atoms): 114 to 451 s each on 16 vCPUs (AMD EPYC, Intel Xeon)."]}